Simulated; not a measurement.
{"formula": "DyCuGe", "space_group": "P6_3mc", "property": "the elastic constants, and the bulk, shear and Young's moduli, in HSE06", "method": {"name": "small strains in HSE06, starting from the crystal as relaxed in HSE06", "program": "dft", "run_in": "HSE06", "as_run": ["The DFT code strained the relaxed crystal in HSE06. Its stresses are corrected for a coarse k-mesh by runs of r²SCAN. r²SCAN has next to no gap there, so a second coarse mesh checks that correction."], "by_quantity": ["bulk modulus: HSE06, Hill's mean"], "in_general": "The crystal is relaxed in HSE06, with D3 dispersion if its ground state is in HSE06+D3 or has layers, chains or molecules, and strained slightly along each independent direction, in its magnetic order. Each cell's atoms are relaxed on a coarse k-mesh, and r²SCAN's change of stress on a fine one corrects for that, except in magnetic, correlated or nearly gapless insulators. The moduli are Hill's means at 0 K. The DFT code relaxes the crystal and each strained cell's atoms, and gives the stresses. Our own scripts combine them and fit the constants.", "caveats": ["Those differ slightly, which adds to the error of any difference between the runs, and can by itself fail a check.", "Our PAW files hold the 4f electrons of Dy in the core, as those of a trivalent ion, so its 4f moments and levels are left out unless a method treats that shell by name."]}, "structure": {"cell": {"a": 4.254, "c": 7.233}, "sites": [["Dy", "2a", 0, 0, 0], ["Cu", "2b", "1/3", "2/3", 0.2207], ["Ge", "2b", "1/3", "2/3", 0.7753]], "relaxed_in": "HSE06", "starting_structure": "a calculated one from the Materials Project"}, "values": {"bulk_modulus_in_HSE06_in_GPa": 90, "shear_modulus_in_HSE06_in_GPa": 62, "Young's_modulus_in_HSE06_in_GPa": 151}, "notes_on_the_results": {"notes": ["The DFT code strained the relaxed crystal in HSE06. Its stresses are corrected for a coarse k-mesh by runs of r²SCAN. r²SCAN has next to no gap there, so a second coarse mesh checks that correction.", "Elastic constants in GPa (atoms relaxed under strains of about 2%, x along a and y in the plane of a and b): C₁₁ = 201, C₁₂ = 60.1, C₁₃ = 60.2, C₃₃ = 98.1, C₄₄ = 75.0.", "A polycrystal, by Hill's mean: bulk modulus 90.2 GPa, shear modulus 61.7 GPa, Young's modulus 151 GPa, Poisson's ratio 0.22.", "With 196 k-points on the coarse mesh in place of 144, the bulk and shear moduli are 90.2 and 61.8 GPa, and single strains' stiffnesses move by up to 1%.", "Held at HSE06's lattice and not its own, and with its atoms relaxed, r²SCAN gives a bulk modulus of 90.2 GPa and a shear modulus of 56.7 GPa."], "on_the_method": {"caveats": ["With 196 k-points on the coarse mesh in place of 144, the bulk and shear moduli are 90.2 and 61.8 GPa, and single strains' stiffnesses move by up to 1%."]}}, "run_times": {"this_calculation": ["r²SCAN relaxation in a fixed cell for the elastic constants, 5 runs (6 atoms, 2,560 k-points): from 67 s (4 steps) to 6.1 min (5 steps) on 16 vCPUs (Intel Xeon), summing to 17 min.", "HSE06 relaxation in a fixed cell for the elastic constants, 4 runs (6 atoms, 144 k-points): from 3.1 min (4 steps) to 5.9 min (5 steps) on 16 vCPUs (Intel Xeon), summing to 18 min.", "r²SCAN single point for the elastic constants, 8 runs (6 atoms): from 12 s (144 k-points) to 21 s (196 k-points) on 4 vCPUs (Intel Xeon), summing to 2.1 min.", "r²SCAN single point for the elastic constants, 2 runs (6 atoms, 2,560 k-points): 57 to 72 s each on 4 vCPUs (Intel Xeon).", "r²SCAN single point for the elastic constants, 2 runs (6 atoms, 2,560 k-points): 68 to 76 s each on 16 vCPUs (Intel Xeon).", "HSE06 single point for the elastic constants, 4 runs (6 atoms, 196 k-points): 40 s to 2.0 min each on 16 vCPUs, summing to 5.3 min.", "Together these used 12 vCPU-hours."]}}